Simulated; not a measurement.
{"formula": "Cs2IrCl5F", "space_group": "I4mm", "property": "band gap", "method": {"name": "HSE06, without phonons or spin–orbit coupling", "program": "The DFT code (and the DFT code for the ground state's spin–orbit coupling)", "known_error": "In our one test on a magnet of a 4d or 5d metal HSE06's gap was about 2 eV wider than the measured one, and in 44 magnetic insulators of 3d metals it missed by 0.7 eV on average."}, "notes": ["The least direct gap is taken within one spin.", "HSE06's band edges were sought on its k-mesh, at points where the ground state's bands lie at or near their edges, and where its own levels pointed to a narrower gap. So a place that symmetry doesn't fix is usually taken from those bands, and is only rough.", "HSE06 with spin–orbit coupling isn't set up here for magnets.", "Spin–orbit coupling, which is left out, may change this gap.", "An atomic sphere holds only a third to three quarters of a 4d or 5d ion's spin.", "Coordinates of k are in the reciprocal axes of the conventional cell.", "The remaining notes are on the crystal's structure and ground state.", "The magnetic orders were compared without spin–orbit coupling, which is strong on Ir, and can change which is lowest.", "r²SCAN+rVV10 can choose the wrong magnetic order, or give one to a crystal that really has none."], "structure": {"cell": {"a": 7.073, "c": 10.058}, "sites": [["Cs", "4b", 0, 0.5, 0], ["Ir", "2a", 0, 0, 0.2462], ["Cl", "2a", 0, 0, 0.0176], ["Cl", "8c", 0.2335, 0.2335, 0.251], ["F", "2a", 0, 0, 0.4404]], "relaxed_in": "r²SCAN+rVV10", "starting_structure": "a calculated one from the Alexandria database"}, "values": {"band_gap_eV": 1.5, "gap_type": "indirect", "valence_top_at": "zone-boundary point k = (0.5, 0.5, 0)", "conduction_bottom_at": "near k = (0.31, 0, 0)", "least_direct_gap_eV": 1.55, "least_direct_gap_at": "zone-boundary point k = (0.5, 0.5, 0.5)", "band_gap_with_spin_orbit_eV": null, "sizes_of_the_largest_moments_within_atomic_spheres_μB": {"Ir": 0.51}}, "ground_state": {"method": "r²SCAN+rVV10", "program": "The DFT code, and the DFT code for spin–orbit coupling, in r²SCAN's locally collinear form", "energy_above_hull_meV_per_atom": 13, "band_gap_eV": 0.25, "band_gap_with_spin_orbit_eV": 0.44, "magnetic_order": "ferromagnetic", "kind_of_order_is_decided_in_this_method": false}, "notes_on_the_results": {"notes": ["Both edges belong to the minority spin.", "The remaining notes are on the crystal's structure and ground state.", "Spin–orbit coupling takes the ground state's largest spin moment from 0.47 to 0.24 μB.", "The two runs' gaps are 0.46 eV with the coupling and 0.27 eV without it, and the gap that is given adds that change to the ground state's own.", "With spin–orbit coupling, Ir's spin density can point many ways within each atom, and r²SCAN has no unique form for that. The run with it takes the locally collinear form, which follows the spin's direction at each point. The gap and Ir's spin can depend strongly on that choice, and on the code. The projected form, which is the DFT code's default and takes only the spin along one axis, tends to give narrower gaps, and the multicollinear form wider ones. None is known to be the most accurate."]}, "run_times": {"this_property": ["HSE06 single point with band energies, 2 runs (9 atoms, 3×3×3 k-mesh, spin-polarised): 17 s (bands at 4 k-points) and 34 s (bands at 7 k-points) on 16 vCPUs."]}}